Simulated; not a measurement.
{"material": "amorphous Hf₀.₇Nd₀.₃O₁.₃₅N₀.₃₄ on 4H-SiC", "family": "amorphous insulators on GaN and silicon carbide", "design": {"channel": "4H-SiC", "host": "Hf", "guest": "Nd", "share": 0.3, "nitrogen": 0.2}, "what": "one periodic stack of amorphous Hf₀.₇Nd₀.₃O₁.₃₅N₀.₃₄ and 4H-SiC(0001), with two interfaces", "formula": "Hf24Nd10C120H24N14O54Si120", "method": "Quenched from the melt with the learned potential PET-MAD, and partly relaxed in r²SCAN (our DFT code) with the channel's inner planes held. The barriers use this stack's line-up, HSE06 edges for the channel, and dielectric-dependent PBE0 edges for the vibrating glass. The channel is two mirrored halves, whose backs are capped with hydrogen and face each other across a gap.", "check_against_measurements": {"summary": "Barriers for holes were compared with 18 photoemission values from three groups, mostly of simple oxides on GaN. A change of insulator within one group's values was 0.63 eV off, against 1.03 eV for predicting no change, but among the metal oxides alone it was hardly better than predicting no change. Barriers for electrons failed the same check (1.6 eV off, no better than no change), and oxynitrides, the interface's own dipole and the other properties are unchecked.", "properties": {"barrier for holes": {"bar": "missed, with an error in a change of 0.63 eV, where 0.5 was allowed and predicting no change gives 1.03", "least_change_taken_as_resolved": "0.65 eV"}}, "failed": {"barrier for electrons": "an error in a change of 1.63 eV, against a bar of 0.50 and 1.60 for predicting no change"}}, "known_limit": "Against 12 measured cases on GaN and SiC, ten of this method's conduction edges were within about 0.8 eV, as often high as low. MgO's was about 3 eV too low, and that of an oxide of Al and Ti 1.5 eV too high. So a change in the barrier for electrons between insulators was no better than predicting none. Where our DFT code holds a lanthanide's 4f shell in the core, it uses pslibrary's PAW files with an added f projector. That projector was set by agreement with VASP, so a repeat in VASP isn't wholly independent.", "caveats": ["The learned potential treated Nd as La. DFT has Nd with its 4f shell in the core, so the edges leave out any 4f levels.", "By our own rule, a cell is partly crystallised if its cations' strongest Bragg peak is over half a perfect crystal's. Glassy ones have 0.15 to 0.4 of it, and some lie between.", "The hybrid's gaps of these glasses can miss those of real films by about 2 eV either way. Silica's is 9.9 eV against a measured 8.9 (Afanas'ev and Stesmans, 2000), and MgO's barriers on GaN are 2.3 eV for holes and 0.1 for electrons, against a measured 1.2 and 2.8 (Supardan and colleagues, 2019)."], "against_photoemission": "This very pair wasn't compared. In the check's HfO₂ on 4H-SiC, the insulator's conduction edge over the channel's valence edge is 0.23 eV above one group's measured value, and the barrier for holes is 0.57 eV above one group's measured value. Nitrogen moves the valence edge, and this design may miss by another amount.", "quench_ps": 13.8, "partly_crystallised": false, "strongest_bragg_peak_of_the_cations": 0.264, "barriers_ev": {"electrons": 0.397, "holes": 1.094}, "r2scan_gap_at_one_k_point_ev": 1.585, "largest_force_left_ev_angstrom": 0.086, "structure_from_learned_potential": {"lattice_angstrom": [[9.228, 5.328, 0.0], [-9.228, 5.328, 0.0], [0.0, 0.0, 44.454]], "sites_fractional": [["Si", 0.0, 0.5006, 0.6168], ["Si", 0.1648, 0.8313, 0.6167], ["Si", 0.001, 0.0, 0.6151], ["Si", 0.1639, 0.3304, 0.6166], ["Si", 0.3326, 0.668, 0.6166], ["Si", 0.3313, 0.1639, 0.6172], ["Si", 0.4941, 0.4957, 0.6165], ["Si", 0.6636, 0.8271, 0.6177], ["Si", 0.4986, 0.0003, 0.6176], ["Si", 0.6649, 0.3345, 0.6172], ["Si", 0.8297, 0.6628, 0.6161], ["Si", 0.8302, 0.1708, 0.6151], ["C", 0.1659, 0.666, 0.6023], ["C", 0.3318, 0.998, 0.6024], ["C", 0.1662, 0.1666, 0.6019], ["C", 0.3291, 0.4988, 0.6028], ["C", 0.5004, 0.8335, 0.603], ["C", 0.4978, 0.3315, 0.6027], ["C", 0.6636, 0.6632, 0.6025], ["C", 0.8309, 0.9996, 0.6034], ["C", 0.6634, 0.1673, 0.6023], ["C", 0.8327, 0.4985, 0.6024], ["C", 0.9973, 0.8314, 0.6025], ["C", 0.9996, 0.334, 0.6026], ["Si", 0.1667, 0.6667, 0.5599], ["Si", 0.3332, 0.9996, 0.5601], ["Si", 0.167, 0.1669, 0.5597], ["Si", 0.3324, 0.4997, 0.56], ["Si", 0.5001, 0.8334, 0.5602], ["Si", 0.4997, 0.3328, 0.5602], ["Si", 0.666, 0.6661, 0.56], ["Si", 0.8324, 0.9997, 0.5601], ["Si", 0.6656, 0.1667, 0.5599], ["Si", 0.8331, 0.4996, 0.5599], ["Si", 0.9997, 0.8329, 0.5598], ["Si", 0.0002, 0.3338, 0.5598], ["C", 0.1667, 0.5, 0.5458], ["C", 0.3333, 0.8333, 0.5458], ["C", 0.1667, 1.0, 0.5458], ["C", 0.3333, 0.3333, 0.5458], ["C", 0.5, 0.6667, 0.5458], ["C", 0.5, 0.1667, 0.5458], ["C", 0.6667, 0.5, 0.5458], ["C", 0.8333, 0.8333, 0.5458], ["C", 0.6667, 1.0, 0.5458], ["C", 0.8333, 0.3333, 0.5458], ["C", 0.0, 0.6667, 0.5458], ["C", 0.0, 0.1667, 0.5458], ["Si", 0.1667, 0.5, 0.5032], ["Si", 0.3333, 0.8333, 0.5032], ["Si", 0.1667, 1.0, 0.5032], ["Si", 0.3333, 0.3333, 0.5032], ["Si", 0.5, 0.6667, 0.5032], ["Si", 0.5, 0.1667, 0.5032], ["Si", 0.6667, 0.5, 0.5032], ["Si", 0.8333, 0.8333, 0.5032], ["Si", 0.6667, 1.0, 0.5032], ["Si", 0.8333, 0.3333, 0.5032], ["Si", 0.0, 0.6667, 0.5032], ["Si", 0.0, 0.1667, 0.5032], ["C", 0.1667, 0.6667, 0.489], ["C", 0.3333, 0.0, 0.489], ["C", 0.1667, 0.1667, 0.489], ["C", 0.3333, 0.5, 0.489], ["C", 0.5, 0.8333, 0.489], ["C", 0.5, 0.3333, 0.489], ["C", 0.6667, 0.6667, 0.489], ["C", 0.8333, 0.0, 0.489], ["C", 0.6667, 0.1667, 0.489], ["C", 0.8333, 0.5, 0.489], ["C", 0.0, 0.8333, 0.489], ["C", 0.0, 0.3333, 0.489], ["Si", 0.1667, 0.6667, 0.4465], ["Si", 0.3333, 0.0, 0.4465], ["Si", 0.1667, 0.1667, 0.4465], ["Si", 0.3333, 0.5, 0.4465], ["Si", 0.5, 0.8333, 0.4465], ["Si", 0.5, 0.3333, 0.4465], ["Si", 0.6667, 0.6667, 0.4465], ["Si", 0.8333, 0.0, 0.4465], ["Si", 0.6667, 0.1667, 0.4465], ["Si", 0.8333, 0.5, 0.4465], ["Si", 0.0, 0.8333, 0.4465], ["Si", 0.0, 0.3333, 0.4465], ["C", 1.0, 0.5, 0.4325], ["C", 0.1667, 0.8333, 0.4325], ["C", 0.0, 0.0, 0.4325], ["C", 0.1667, 0.3333, 0.4325], ["C", 0.3333, 0.6667, 0.4325], ["C", 0.3333, 0.1667, 0.4325], ["C", 0.5, 0.5, 0.4325], ["C", 0.6667, 0.8333, 0.4325], ["C", 0.5, 1.0, 0.4325], ["C", 0.6667, 0.3333, 0.4325], ["C", 0.8333, 0.6667, 0.4325], ["C", 0.8333, 0.1667, 0.4325], ["Si", 1.0, 0.5, 0.3899], ["Si", 0.1667, 0.8333, 0.3899], ["Si", 0.0, 0.0, 0.3899], ["Si", 0.1667, 0.3333, 0.3899], ["Si", 0.3333, 0.6667, 0.3899], ["Si", 0.3333, 0.1667, 0.3899], ["Si", 0.5, 0.5, 0.3899], ["Si", 0.6667, 0.8333, 0.3899], ["Si", 0.5, 1.0, 0.3899], ["Si", 0.6667, 0.3333, 0.3899], ["Si", 0.8333, 0.6667, 0.3899], ["Si", 0.8333, 0.1667, 0.3899], ["C", 0.1667, 0.6667, 0.3757], ["C", 0.3333, 0.0, 0.3757], ["C", 0.1667, 0.1667, 0.3757], ["C", 0.3333, 0.5, 0.3757], ["C", 0.5, 0.8333, 0.3757], ["C", 0.5, 0.3333, 0.3757], ["C", 0.6667, 0.6667, 0.3757], ["C", 0.8333, 0.0, 0.3757], ["C", 0.6667, 0.1667, 0.3757], ["C", 0.8333, 0.5, 0.3757], ["C", 0.0, 0.8333, 0.3757], ["C", 0.0, 0.3333, 0.3757], ["H", 0.1667, 0.6667, 0.3516], ["H", 0.3333, 0.0, 0.3516], ["H", 0.1667, 0.1667, 0.3516], ["H", 0.3333, 0.5, 0.3516], ["H", 0.5, 0.8333, 0.3516], ["H", 0.5, 0.3333, 0.3516], ["H", 0.6667, 0.6667, 0.3516], ["H", 0.8333, 0.0, 0.3516], ["H", 0.6667, 0.1667, 0.3516], ["H", 0.8333, 0.5, 0.3516], ["H", 0.0, 0.8333, 0.3516], ["H", 0.0, 0.3333, 0.3516], ["Si", 0.0018, 0.5019, 0.0089], ["Si", 0.1706, 0.8343, 0.9993], ["Si", 0.0013, 0.0138, 0.9981], ["Si", 0.172, 0.3423, 0.9983], ["Si", 0.3433, 0.6745, 0.9998], ["Si", 0.3326, 0.1692, 0.9988], ["Si", 0.4999, 0.5015, 0.0026], ["Si", 0.6718, 0.8291, 0.999], ["Si", 0.5037, 0.0086, 0.9998], ["Si", 0.6659, 0.3425, 0.9982], ["Si", 0.8449, 0.675, 0.0007], ["Si", 0.8277, 0.1696, 0.9979], ["C", 0.1711, 0.6692, 0.0143], ["C", 0.3332, 0.0024, 0.0133], ["C", 0.1684, 0.1737, 0.0133], ["C", 0.3347, 0.5053, 0.0146], ["C", 0.5071, 0.8398, 0.0137], ["C", 0.4979, 0.3334, 0.0144], ["C", 0.6721, 0.6654, 0.0149], ["C", 0.8329, 0.0043, 0.0128], ["C", 0.6685, 0.1758, 0.0138], ["C", 0.8365, 0.5052, 0.0148], ["C", 0.007, 0.8448, 0.0128], ["C", 0.0005, 0.3334, 0.0133], ["Si", 0.1683, 0.6679, 0.0575], ["Si", 0.3332, 0.0009, 0.0562], ["Si", 0.1671, 0.1678, 0.0561], ["Si", 0.3335, 0.5007, 0.0568], ["Si", 0.502, 0.8347, 0.0562], ["Si", 0.4992, 0.3323, 0.0566], ["Si", 0.6678, 0.6668, 0.057], ["Si", 0.8328, 0.0007, 0.0559], ["Si", 0.6668, 0.1679, 0.0561], ["Si", 0.8326, 0.5004, 0.0576], ["Si", 0.0015, 0.8367, 0.0561], ["Si", 0.9999, 0.332, 0.0571], ["C", 0.1667, 0.5, 0.0707], ["C", 0.3333, 0.8333, 0.0707], ["C", 0.1667, 1.0, 0.0707], ["C", 0.3333, 0.3333, 0.0707], ["C", 0.5, 0.6667, 0.0707], ["C", 0.5, 0.1667, 0.0707], ["C", 0.6667, 0.5, 0.0707], ["C", 0.8333, 0.8333, 0.0707], ["C", 0.6667, 1.0, 0.0707], ["C", 0.8333, 0.3333, 0.0707], ["C", 0.0, 0.6667, 0.0707], ["C", 0.0, 0.1667, 0.0707], ["Si", 0.1667, 0.5, 0.1133], ["Si", 0.3333, 0.8333, 0.1133], ["Si", 0.1667, 1.0, 0.1133], ["Si", 0.3333, 0.3333, 0.1133], ["Si", 0.5, 0.6667, 0.1133], ["Si", 0.5, 0.1667, 0.1133], ["Si", 0.6667, 0.5, 0.1133], ["Si", 0.8333, 0.8333, 0.1133], ["Si", 0.6667, 1.0, 0.1133], ["Si", 0.8333, 0.3333, 0.1133], ["Si", 0.0, 0.6667, 0.1133], ["Si", 0.0, 0.1667, 0.1133], ["C", 0.1667, 0.6667, 0.1275], ["C", 0.3333, 0.0, 0.1275], ["C", 0.1667, 0.1667, 0.1275], ["C", 0.3333, 0.5, 0.1275], ["C", 0.5, 0.8333, 0.1275], ["C", 0.5, 0.3333, 0.1275], ["C", 0.6667, 0.6667, 0.1275], ["C", 0.8333, 0.0, 0.1275], ["C", 0.6667, 0.1667, 0.1275], ["C", 0.8333, 0.5, 0.1275], ["C", 0.0, 0.8333, 0.1275], ["C", 0.0, 0.3333, 0.1275], ["Si", 0.1667, 0.6667, 0.1699], ["Si", 0.3333, 0.0, 0.1699], ["Si", 0.1667, 0.1667, 0.1699], ["Si", 0.3333, 0.5, 0.1699], ["Si", 0.5, 0.8333, 0.1699], ["Si", 0.5, 0.3333, 0.1699], ["Si", 0.6667, 0.6667, 0.1699], ["Si", 0.8333, 0.0, 0.1699], ["Si", 0.6667, 0.1667, 0.1699], ["Si", 0.8333, 0.5, 0.1699], ["Si", 0.0, 0.8333, 0.1699], ["Si", 0.0, 0.3333, 0.1699], ["C", 1.0, 0.5, 0.184], ["C", 0.1667, 0.8333, 0.184], ["C", 0.0, 0.0, 0.184], ["C", 0.1667, 0.3333, 0.184], ["C", 0.3333, 0.6667, 0.184], ["C", 0.3333, 0.1667, 0.184], ["C", 0.5, 0.5, 0.184], ["C", 0.6667, 0.8333, 0.184], ["C", 0.5, 1.0, 0.184], ["C", 0.6667, 0.3333, 0.184], ["C", 0.8333, 0.6667, 0.184], ["C", 0.8333, 0.1667, 0.184], ["Si", 1.0, 0.5, 0.2266], ["Si", 0.1667, 0.8333, 0.2266], ["Si", 0.0, 0.0, 0.2266], ["Si", 0.1667, 0.3333, 0.2266], ["Si", 0.3333, 0.6667, 0.2266], ["Si", 0.3333, 0.1667, 0.2266], ["Si", 0.5, 0.5, 0.2266], ["Si", 0.6667, 0.8333, 0.2266], ["Si", 0.5, 1.0, 0.2266], ["Si", 0.6667, 0.3333, 0.2266], ["Si", 0.8333, 0.6667, 0.2266], ["Si", 0.8333, 0.1667, 0.2266], ["C", 0.1667, 0.6667, 0.2407], ["C", 0.3333, 0.0, 0.2407], ["C", 0.1667, 0.1667, 0.2407], ["C", 0.3333, 0.5, 0.2407], ["C", 0.5, 0.8333, 0.2407], ["C", 0.5, 0.3333, 0.2407], ["C", 0.6667, 0.6667, 0.2407], ["C", 0.8333, 0.0, 0.2407], ["C", 0.6667, 0.1667, 0.2407], ["C", 0.8333, 0.5, 0.2407], ["C", 0.0, 0.8333, 0.2407], ["C", 0.0, 0.3333, 0.2407], ["H", 0.1667, 0.6667, 0.2648], ["H", 0.3333, 0.0, 0.2648], ["H", 0.1667, 0.1667, 0.2648], ["H", 0.3333, 0.5, 0.2648], ["H", 0.5, 0.8333, 0.2648], ["H", 0.5, 0.3333, 0.2648], ["H", 0.6667, 0.6667, 0.2648], ["H", 0.8333, 0.0, 0.2648], ["H", 0.6667, 0.1667, 0.2648], ["H", 0.8333, 0.5, 0.2648], ["H", 0.0, 0.8333, 0.2648], ["H", 0.0, 0.3333, 0.2648], ["Hf", 0.1154, 0.947, 0.8032], ["N", 0.6676, 0.8206, 0.6572], ["O", 0.7397, 0.4152, 0.8962], ["Nd", 0.2488, 0.3486, 0.7869], ["O", 0.8376, 0.287, 0.8541], ["O", 0.8265, 0.6507, 0.6533], ["Nd", 0.2095, 0.6448, 0.9239], ["Hf", 0.1689, 0.1619, 0.6819], ["O", 0.0947, 0.0041, 0.8761], ["Hf", 0.8283, 0.0146, 0.6737], ["O", 0.7738, 0.0822, 0.8165], ["O", 0.5529, 0.9303, 0.7702], ["O", 0.4905, 0.5, 0.9655], ["O", 0.6348, 0.1144, 0.904], ["O", 0.0832, 0.6012, 0.7125], ["O", 0.0342, 0.3421, 0.7704], ["O", 0.3408, 0.0181, 0.7696], ["O", 0.1571, 0.5791, 0.8688], ["O", 0.8175, 0.9044, 0.7589], ["O", 0.9667, 0.074, 0.709], ["Hf", 0.6884, 0.635, 0.9412], ["O", 0.3574, 0.8523, 0.7113], ["O", 0.6702, 0.3372, 0.6542], ["O", 0.3541, 0.6886, 0.9635], ["O", 0.4471, 0.3178, 0.7711], ["Hf", 0.3561, 0.8506, 0.7562], ["Nd", 0.8074, 0.1233, 0.747], ["Hf", 0.5708, 0.4072, 0.8725], ["O", 0.1376, 0.0955, 0.7676], ["Hf", 0.3448, 0.3422, 0.9369], ["O", 0.9798, 0.5207, 0.8193], ["Nd", 0.0769, 0.9034, 0.9298], ["O", 0.5079, 0.0228, 0.9637], ["O", 0.8269, 0.1798, 0.6528], ["Hf", 0.2058, 0.2313, 0.8604], ["N", 0.2107, 0.8524, 0.8289], ["Hf", 0.4861, 0.645, 0.8647], ["N", 0.8291, 0.1819, 0.9593], ["Hf", 0.8619, 0.8844, 0.871], ["O", 0.8306, 0.7804, 0.9098], ["O", 0.4894, 0.1677, 0.7106], ["Hf", 0.3374, 0.1691, 0.7389], ["O", 0.339, 0.6749, 0.6538], ["Hf", 0.9962, 0.2073, 0.9324], ["N", 0.1561, 0.8217, 0.6554], ["Hf", 0.9409, 0.4752, 0.8745], ["Hf", 0.9292, 0.296, 0.8124], ["O", 0.6664, 0.4127, 0.8321], ["N", 0.6727, 0.3771, 0.961], ["O", 0.3925, 0.4287, 0.854], ["N", 0.3159, 0.1508, 0.6553], ["Hf", 0.9969, 0.6645, 0.6789], ["Hf", 0.7415, 0.2863, 0.9323], ["O", 0.9423, 0.6614, 0.8679], ["Hf", 0.8326, 0.6345, 0.8318], ["O", 0.8754, 0.0697, 0.8928], ["O", 0.0049, 0.0399, 0.9604], ["Hf", 0.2052, 0.6658, 0.8254], ["Nd", 0.628, 0.5865, 0.6901], ["O", 0.8689, 0.6813, 0.9639], ["O", 0.0055, 0.5073, 0.6539], ["N", 0.1057, 0.2904, 0.829], ["O", 0.9647, 0.3919, 0.9152], ["O", 0.5094, 0.0602, 0.8479], ["O", 0.6598, 0.8749, 0.8606], ["N", 0.6788, 0.7988, 0.9615], ["Nd", 0.2187, 0.503, 0.6917], ["O", 0.1856, 0.2777, 0.9045], ["N", 0.1759, 0.35, 0.9595], ["O", 0.2829, 0.3087, 0.7152], ["N", 0.9132, 0.8568, 0.8242], ["O", 0.3241, 0.1754, 0.9612], ["O", 0.3928, 0.2114, 0.8827], ["O", 0.4247, 0.6995, 0.9019], ["O", 0.8135, 0.3202, 0.7168], ["Nd", 0.5754, 0.9033, 0.9333], ["O", 0.0309, 0.7957, 0.7687], ["Hf", 0.3042, 0.9979, 0.8648], ["O", 0.2269, 0.6643, 0.7779], ["N", 0.5001, 0.0034, 0.6564], ["Hf", 0.5065, 0.8357, 0.6833], ["O", 0.157, 0.32, 0.6543], ["O", 0.2696, 0.1343, 0.8272], ["O", 0.5239, 0.4968, 0.9096], ["Hf", 0.6962, 0.0802, 0.8639], ["Hf", 0.9851, 0.9063, 0.7367], ["O", 0.8855, 0.7198, 0.7117], ["Nd", 0.9557, 0.5221, 0.7556], ["N", 0.68, 0.0164, 0.7028], ["Hf", 0.667, 0.2003, 0.6859], ["O", 0.4632, 0.6538, 0.7074], ["O", 0.4842, 0.4914, 0.6529], ["O", 0.4095, 0.6866, 0.8272], ["N", 0.1799, 0.0066, 0.7105], ["O", 0.7724, 0.2962, 0.7811], ["Hf", 0.3179, 0.9867, 0.6797], ["O", 0.0013, 0.0094, 0.6525], ["Nd", 0.6753, 0.8437, 0.8019], ["Nd", 0.5464, 0.2019, 0.8011], ["O", 0.1692, 0.8099, 0.963], ["O", 0.2566, 0.8751, 0.9008], ["N", 0.6786, 0.646, 0.8562]]}, "structure_after_r2scan": {"lattice_angstrom": [[9.228, 5.328, 0.0], [-9.228, 5.328, 0.0], [0.0, 0.0, 44.454]], "sites_fractional": [["Si", 0.9989, 0.4972, 0.6163], ["Si", 0.1627, 0.8271, 0.6168], ["Si", 0.9998, 0.998, 0.6152], ["Si", 0.1628, 0.3276, 0.6169], ["Si", 0.3312, 0.6641, 0.6164], ["Si", 0.3292, 0.1611, 0.6176], ["Si", 0.4929, 0.4919, 0.6168], ["Si", 0.6628, 0.8239, 0.6176], ["Si", 0.4976, 0.9977, 0.6176], ["Si", 0.6644, 0.3319, 0.6173], ["Si", 0.8303, 0.6605, 0.6159], ["Si", 0.8291, 0.1683, 0.6152], ["C", 0.165, 0.663, 0.6021], ["C", 0.3303, 0.9954, 0.6027], ["C", 0.1651, 0.1645, 0.602], ["C", 0.3284, 0.4958, 0.6028], ["C", 0.4994, 0.8306, 0.6031], ["C", 0.4968, 0.3284, 0.6029], ["C", 0.6631, 0.6602, 0.6027], ["C", 0.8297, 0.9974, 0.6034], ["C", 0.6628, 0.1651, 0.6023], ["C", 0.832, 0.4961, 0.6022], ["C", 0.9968, 0.8298, 0.6025], ["C", 0.9987, 0.3309, 0.6026], ["Si", 0.1666, 0.6662, 0.5599], ["Si", 0.3329, 0.9991, 0.5603], ["Si", 0.1669, 0.1667, 0.5598], ["Si", 0.3321, 0.499, 0.5601], ["Si", 0.4999, 0.833, 0.5603], ["Si", 0.4994, 0.3321, 0.5603], ["Si", 0.6658, 0.6654, 0.5601], ["Si", 0.8321, 0.9992, 0.5601], ["Si", 0.6654, 0.1664, 0.5599], ["Si", 0.8329, 0.4991, 0.5599], ["Si", 0.9997, 0.8327, 0.5599], ["Si", 0.0001, 0.3333, 0.5599], ["C", 0.1667, 0.5, 0.5458], ["C", 0.3333, 0.8333, 0.5458], ["C", 0.1667, 1.0, 0.5458], ["C", 0.3333, 0.3333, 0.5458], ["C", 0.5, 0.6667, 0.5458], ["C", 0.5, 0.1667, 0.5458], ["C", 0.6667, 0.5, 0.5458], ["C", 0.8333, 0.8333, 0.5458], ["C", 0.6667, 1.0, 0.5458], ["C", 0.8333, 0.3333, 0.5458], ["C", 0.0, 0.6667, 0.5458], ["C", 0.0, 0.1667, 0.5458], ["Si", 0.1667, 0.5, 0.5032], ["Si", 0.3333, 0.8333, 0.5032], ["Si", 0.1667, 1.0, 0.5032], ["Si", 0.3333, 0.3333, 0.5032], ["Si", 0.5, 0.6667, 0.5032], ["Si", 0.5, 0.1667, 0.5032], ["Si", 0.6667, 0.5, 0.5032], ["Si", 0.8333, 0.8333, 0.5032], ["Si", 0.6667, 1.0, 0.5032], ["Si", 0.8333, 0.3333, 0.5032], ["Si", 0.0, 0.6667, 0.5032], ["Si", 0.0, 0.1667, 0.5032], ["C", 0.1667, 0.6667, 0.489], ["C", 0.3333, 0.0, 0.489], ["C", 0.1667, 0.1667, 0.489], ["C", 0.3333, 0.5, 0.489], ["C", 0.5, 0.8333, 0.489], ["C", 0.5, 0.3333, 0.489], ["C", 0.6667, 0.6667, 0.489], ["C", 0.8333, 0.0, 0.489], ["C", 0.6667, 0.1667, 0.489], ["C", 0.8333, 0.5, 0.489], ["C", 0.0, 0.8333, 0.489], ["C", 0.0, 0.3333, 0.489], ["Si", 0.1667, 0.6667, 0.4465], ["Si", 0.3333, 0.0, 0.4465], ["Si", 0.1667, 0.1667, 0.4465], ["Si", 0.3333, 0.5, 0.4465], ["Si", 0.5, 0.8333, 0.4465], ["Si", 0.5, 0.3333, 0.4465], ["Si", 0.6667, 0.6667, 0.4465], ["Si", 0.8333, 0.0, 0.4465], ["Si", 0.6667, 0.1667, 0.4465], ["Si", 0.8333, 0.5, 0.4465], ["Si", 0.0, 0.8333, 0.4465], ["Si", 0.0, 0.3333, 0.4465], ["C", 1.0, 0.5, 0.4325], ["C", 0.1667, 0.8333, 0.4325], ["C", 0.0, 0.0, 0.4325], ["C", 0.1667, 0.3333, 0.4325], ["C", 0.3333, 0.6667, 0.4325], ["C", 0.3333, 0.1667, 0.4325], ["C", 0.5, 0.5, 0.4325], ["C", 0.6667, 0.8333, 0.4325], ["C", 0.5, 1.0, 0.4325], ["C", 0.6667, 0.3333, 0.4325], ["C", 0.8333, 0.6667, 0.4325], ["C", 0.8333, 0.1667, 0.4325], ["Si", 1.0, 0.5, 0.3899], ["Si", 0.1667, 0.8333, 0.3899], ["Si", 0.0, 0.0, 0.3899], ["Si", 0.1667, 0.3333, 0.3899], ["Si", 0.3333, 0.6667, 0.3899], ["Si", 0.3333, 0.1667, 0.3899], ["Si", 0.5, 0.5, 0.3899], ["Si", 0.6667, 0.8333, 0.3899], ["Si", 0.5, 1.0, 0.3899], ["Si", 0.6667, 0.3333, 0.3899], ["Si", 0.8333, 0.6667, 0.3899], ["Si", 0.8333, 0.1667, 0.3899], ["C", 0.1667, 0.6667, 0.3757], ["C", 0.3333, 0.0, 0.3757], ["C", 0.1667, 0.1667, 0.3757], ["C", 0.3333, 0.5, 0.3757], ["C", 0.5, 0.8333, 0.3757], ["C", 0.5, 0.3333, 0.3757], ["C", 0.6667, 0.6667, 0.3757], ["C", 0.8333, 0.0, 0.3757], ["C", 0.6667, 0.1667, 0.3757], ["C", 0.8333, 0.5, 0.3757], ["C", 0.0, 0.8333, 0.3757], ["C", 0.0, 0.3333, 0.3757], ["H", 0.1667, 0.6667, 0.3516], ["H", 0.3333, 0.0, 0.3516], ["H", 0.1667, 0.1667, 0.3516], ["H", 0.3333, 0.5, 0.3516], ["H", 0.5, 0.8333, 0.3516], ["H", 0.5, 0.3333, 0.3516], ["H", 0.6667, 0.6667, 0.3516], ["H", 0.8333, 0.0, 0.3516], ["H", 0.6667, 0.1667, 0.3516], ["H", 0.8333, 0.5, 0.3516], ["H", 0.0, 0.8333, 0.3516], ["H", 0.0, 0.3333, 0.3516], ["Si", 0.0011, 0.5006, 0.0082], ["Si", 0.1696, 0.8329, 0.9989], ["Si", 0.0018, 0.0098, 0.998], ["Si", 0.17, 0.3396, 0.9978], ["Si", 0.3393, 0.6722, 0.9992], ["Si", 0.3324, 0.168, 0.9992], ["Si", 0.4972, 0.499, 0.0025], ["Si", 0.6723, 0.8259, 0.9977], ["Si", 0.5064, 0.0126, 0.9989], ["Si", 0.6674, 0.3442, 0.9988], ["Si", 0.8456, 0.6737, 0.001], ["Si", 0.8283, 0.1663, 0.9984], ["C", 0.1698, 0.668, 0.0143], ["C", 0.3344, 0.0015, 0.0129], ["C", 0.1679, 0.1718, 0.0133], ["C", 0.3333, 0.5046, 0.0144], ["C", 0.5066, 0.8401, 0.0121], ["C", 0.4976, 0.3326, 0.0147], ["C", 0.671, 0.663, 0.0146], ["C", 0.8331, 0.0007, 0.0128], ["C", 0.6695, 0.1757, 0.0141], ["C", 0.837, 0.5047, 0.0152], ["C", 0.007, 0.8432, 0.0132], ["C", 0.0001, 0.3324, 0.0133], ["Si", 0.1677, 0.6673, 0.0574], ["Si", 0.3334, 0.0006, 0.0559], ["Si", 0.167, 0.1676, 0.0559], ["Si", 0.3329, 0.5004, 0.0566], ["Si", 0.5022, 0.835, 0.0555], ["Si", 0.4991, 0.3321, 0.0567], ["Si", 0.6676, 0.6663, 0.0567], ["Si", 0.8326, 0.9996, 0.0557], ["Si", 0.6667, 0.1678, 0.0562], ["Si", 0.8328, 0.5002, 0.0577], ["Si", 0.0015, 0.8363, 0.0561], ["Si", 0.9999, 0.3321, 0.057], ["C", 0.1667, 0.5, 0.0707], ["C", 0.3333, 0.8333, 0.0707], ["C", 0.1667, 1.0, 0.0707], ["C", 0.3333, 0.3333, 0.0707], ["C", 0.5, 0.6667, 0.0707], ["C", 0.5, 0.1667, 0.0707], ["C", 0.6667, 0.5, 0.0707], ["C", 0.8333, 0.8333, 0.0707], ["C", 0.6667, 1.0, 0.0707], ["C", 0.8333, 0.3333, 0.0707], ["C", 0.0, 0.6667, 0.0707], ["C", 0.0, 0.1667, 0.0707], ["Si", 0.1667, 0.5, 0.1133], ["Si", 0.3333, 0.8333, 0.1133], ["Si", 0.1667, 1.0, 0.1133], ["Si", 0.3333, 0.3333, 0.1133], ["Si", 0.5, 0.6667, 0.1133], ["Si", 0.5, 0.1667, 0.1133], ["Si", 0.6667, 0.5, 0.1133], ["Si", 0.8333, 0.8333, 0.1133], ["Si", 0.6667, 1.0, 0.1133], ["Si", 0.8333, 0.3333, 0.1133], ["Si", 0.0, 0.6667, 0.1133], ["Si", 0.0, 0.1667, 0.1133], ["C", 0.1667, 0.6667, 0.1275], ["C", 0.3333, 0.0, 0.1275], ["C", 0.1667, 0.1667, 0.1275], ["C", 0.3333, 0.5, 0.1275], ["C", 0.5, 0.8333, 0.1275], ["C", 0.5, 0.3333, 0.1275], ["C", 0.6667, 0.6667, 0.1275], ["C", 0.8333, 0.0, 0.1275], ["C", 0.6667, 0.1667, 0.1275], ["C", 0.8333, 0.5, 0.1275], ["C", 0.0, 0.8333, 0.1275], ["C", 0.0, 0.3333, 0.1275], ["Si", 0.1667, 0.6667, 0.1699], ["Si", 0.3333, 0.0, 0.1699], ["Si", 0.1667, 0.1667, 0.1699], ["Si", 0.3333, 0.5, 0.1699], ["Si", 0.5, 0.8333, 0.1699], ["Si", 0.5, 0.3333, 0.1699], ["Si", 0.6667, 0.6667, 0.1699], ["Si", 0.8333, 0.0, 0.1699], ["Si", 0.6667, 0.1667, 0.1699], ["Si", 0.8333, 0.5, 0.1699], ["Si", 0.0, 0.8333, 0.1699], ["Si", 0.0, 0.3333, 0.1699], ["C", 1.0, 0.5, 0.184], ["C", 0.1667, 0.8333, 0.184], ["C", 0.0, 0.0, 0.184], ["C", 0.1667, 0.3333, 0.184], ["C", 0.3333, 0.6667, 0.184], ["C", 0.3333, 0.1667, 0.184], ["C", 0.5, 0.5, 0.184], ["C", 0.6667, 0.8333, 0.184], ["C", 0.5, 1.0, 0.184], ["C", 0.6667, 0.3333, 0.184], ["C", 0.8333, 0.6667, 0.184], ["C", 0.8333, 0.1667, 0.184], ["Si", 1.0, 0.5, 0.2266], ["Si", 0.1667, 0.8333, 0.2266], ["Si", 0.0, 0.0, 0.2266], ["Si", 0.1667, 0.3333, 0.2266], ["Si", 0.3333, 0.6667, 0.2266], ["Si", 0.3333, 0.1667, 0.2266], ["Si", 0.5, 0.5, 0.2266], ["Si", 0.6667, 0.8333, 0.2266], ["Si", 0.5, 1.0, 0.2266], ["Si", 0.6667, 0.3333, 0.2266], ["Si", 0.8333, 0.6667, 0.2266], ["Si", 0.8333, 0.1667, 0.2266], ["C", 0.1667, 0.6667, 0.2407], ["C", 0.3333, 0.0, 0.2407], ["C", 0.1667, 0.1667, 0.2407], ["C", 0.3333, 0.5, 0.2407], ["C", 0.5, 0.8333, 0.2407], ["C", 0.5, 0.3333, 0.2407], ["C", 0.6667, 0.6667, 0.2407], ["C", 0.8333, 0.0, 0.2407], ["C", 0.6667, 0.1667, 0.2407], ["C", 0.8333, 0.5, 0.2407], ["C", 0.0, 0.8333, 0.2407], ["C", 0.0, 0.3333, 0.2407], ["H", 0.1667, 0.6667, 0.2648], ["H", 0.3333, 0.0, 0.2648], ["H", 0.1667, 0.1667, 0.2648], ["H", 0.3333, 0.5, 0.2648], ["H", 0.5, 0.8333, 0.2648], ["H", 0.5, 0.3333, 0.2648], ["H", 0.6667, 0.6667, 0.2648], ["H", 0.8333, 0.0, 0.2648], ["H", 0.6667, 0.1667, 0.2648], ["H", 0.8333, 0.5, 0.2648], ["H", 0.0, 0.8333, 0.2648], ["H", 0.0, 0.3333, 0.2648], ["Hf", 0.1015, 0.9122, 0.8033], ["N", 0.6674, 0.8165, 0.6573], ["O", 0.7131, 0.3625, 0.8977], ["Nd", 0.224, 0.3051, 0.785], ["O", 0.8281, 0.2547, 0.8541], ["O", 0.8318, 0.6495, 0.653], ["Nd", 0.1952, 0.6193, 0.9212], ["Hf", 0.1629, 0.1539, 0.6829], ["O", 0.0822, 0.9722, 0.8769], ["Hf", 0.8256, 0.0105, 0.6739], ["O", 0.7616, 0.0511, 0.8164], ["O", 0.5446, 0.8989, 0.7696], ["O", 0.4834, 0.4909, 0.9656], ["O", 0.6217, 0.0693, 0.9045], ["O", 0.0877, 0.5859, 0.7122], ["O", 0.0173, 0.3085, 0.7693], ["O", 0.3405, 0.9972, 0.7687], ["O", 0.137, 0.5434, 0.8684], ["O", 0.8109, 0.8836, 0.7596], ["O", 0.9572, 0.056, 0.7099], ["Hf", 0.6832, 0.613, 0.9419], ["O", 0.3539, 0.845, 0.7111], ["O", 0.6701, 0.3328, 0.6542], ["O", 0.3412, 0.6827, 0.9628], ["O", 0.4355, 0.2927, 0.7733], ["Hf", 0.3484, 0.8244, 0.7556], ["Nd", 0.7891, 0.0932, 0.7474], ["Hf", 0.5575, 0.3754, 0.8729], ["O", 0.128, 0.0656, 0.7687], ["Hf", 0.3368, 0.3308, 0.937], ["O", 0.9658, 0.4913, 0.8161], ["Nd", 0.0617, 0.8843, 0.9295], ["O", 0.5239, 0.0423, 0.9622], ["O", 0.8244, 0.1748, 0.6529], ["Hf", 0.1918, 0.201, 0.8602], ["N", 0.1962, 0.8173, 0.8289], ["Hf", 0.4748, 0.6153, 0.8643], ["N", 0.8258, 0.1706, 0.9601], ["Hf", 0.8505, 0.8533, 0.8707], ["O", 0.8227, 0.7494, 0.9096], ["O", 0.4872, 0.1611, 0.7104], ["Hf", 0.3361, 0.1523, 0.7389], ["O", 0.3376, 0.6686, 0.6536], ["Hf", 0.987, 0.1922, 0.9317], ["N", 0.1526, 0.8128, 0.6554], ["Hf", 0.9192, 0.434, 0.8769], ["Hf", 0.9137, 0.2653, 0.8118], ["O", 0.6536, 0.3778, 0.833], ["N", 0.6749, 0.3792, 0.9613], ["O", 0.3766, 0.398, 0.8558], ["N", 0.3102, 0.1454, 0.6558], ["Hf", 0.9978, 0.6531, 0.6792], ["Hf", 0.6977, 0.2366, 0.9365], ["O", 0.9207, 0.6183, 0.8689], ["Hf", 0.8209, 0.599, 0.8318], ["O", 0.8713, 0.0454, 0.8923], ["O", 0.005, 0.0281, 0.9603], ["Hf", 0.1907, 0.6306, 0.8246], ["Nd", 0.6392, 0.6028, 0.6874], ["O", 0.8697, 0.6782, 0.9643], ["O", 0.0039, 0.501, 0.6534], ["N", 0.0909, 0.2581, 0.8285], ["O", 0.9607, 0.372, 0.9167], ["O", 0.4977, 0.0304, 0.8476], ["O", 0.65, 0.8443, 0.8602], ["N", 0.6752, 0.7872, 0.9605], ["Nd", 0.2276, 0.4976, 0.6909], ["O", 0.1758, 0.248, 0.9051], ["N", 0.1701, 0.3424, 0.959], ["O", 0.2703, 0.2943, 0.7177], ["N", 0.8987, 0.8218, 0.8242], ["O", 0.3256, 0.172, 0.9618], ["O", 0.3819, 0.1792, 0.8826], ["O", 0.4132, 0.6739, 0.902], ["O", 0.8123, 0.3094, 0.7175], ["Nd", 0.5458, 0.867, 0.935], ["O", 0.0234, 0.7687, 0.7681], ["Hf", 0.2916, 0.9664, 0.8646], ["O", 0.2161, 0.6355, 0.777], ["N", 0.4989, 0.9992, 0.6564], ["Hf", 0.5016, 0.8297, 0.6829], ["O", 0.1555, 0.3153, 0.6548], ["O", 0.2548, 0.0976, 0.8285], ["O", 0.5195, 0.4739, 0.91], ["Hf", 0.6837, 0.0478, 0.864], ["Hf", 0.9797, 0.8885, 0.7371], ["O", 0.88, 0.7022, 0.7119], ["Nd", 0.9563, 0.4905, 0.7549], ["N", 0.6745, 0.0086, 0.7024], ["Hf", 0.6668, 0.1962, 0.686], ["O", 0.463, 0.6494, 0.7073], ["O", 0.4814, 0.4845, 0.653], ["O", 0.3989, 0.6563, 0.8268], ["N", 0.1758, 0.9955, 0.7105], ["O", 0.7544, 0.2604, 0.7807], ["Hf", 0.3144, 0.9805, 0.6786], ["O", 0.999, 0.0078, 0.6525], ["Nd", 0.6664, 0.8185, 0.8024], ["Nd", 0.5324, 0.1729, 0.8015], ["O", 0.1675, 0.8095, 0.9628], ["O", 0.2362, 0.8409, 0.9011], ["N", 0.6644, 0.6127, 0.8555]]}, "definitions": "The barrier for holes is the channel's valence edge less the insulator's, and that for electrons is the insulator's conduction edge less the channel's. By our own rule, the glass's valence edge passes over one filled level for every 20 anions, which in oxides usually puts it 0.2 to 0.7 eV under the highest, and with nitrogen can put it further. Its conduction edge passes over up to as many empty levels that are spread over fewer than ten atoms.", "run_times": ["r²SCAN and HSE06 on the channel's crystal in our DFT code (8 atoms): 8 s on 16 vCPUs (Intel Xeon).", "melt, quench and vibrations of the glass with PET-MAD, 6 runs (99 atoms): 1,152 to 2,224 s each on 4 vCPUs (AMD EPYC, Intel Xeon).", "r²SCAN relaxation of the glass in our DFT code, 6 runs (99 atoms): 257 to 959 s each on 16 vCPUs (Intel Xeon).", "levels of the glass in our DFT code, once with HSE06 and twice with dielectric-dependent PBE0, 6 runs (99 atoms): 677 to 1,333 s each on 16 vCPUs (Intel Xeon).", "melt and quench of the insulator on the channel with PET-MAD, 10 runs (270 atoms): 769 to 2,527 s each on 16 vCPUs (AMD EPYC, Intel Xeon).", "r²SCAN relaxation of the stack in our DFT code, 10 runs (366 atoms): 341 to 886 s each on 16 vCPUs (Intel Xeon)."]}